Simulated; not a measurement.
{"material": "amorphous In₅₂Zn₄₈ oxide", "family": "amorphous oxide semiconductors", "design": {"base": "Zn", "second": "In", "second_percent": 52, "third": null, "third_percent": 0, "fourth": null, "fourth_percent": 0}, "nominal_atomic_percent": {"In": 23.01, "O": 55.75, "Zn": 21.24}, "method": "The learned potential PET-MAD-S 1.6 cooled 6 melts of about 100 atoms (starting temperature 2900 to 3500 K) at 63 to 78 K/ps, with its pressure corrected to DFT's, to 45% of their starting temperature, and then to 300 K in a few ps. r²SCAN+rVV10 then relaxed each glass's atoms and volume at 0 K. Springs kept the hot anions from pairing. So fast a quench leaves more disorder than a real glass has, and the composition may really crystallise or unmix. VASP then calculated the cells in r²SCAN+rVV10 at one k-point, without spin. A cell counts as relaxed if no force is over 0.15 eV/Å. A learned potential proposes how the ions follow a strain or a field, and directions in which it slides are pinned. That can leave one cell's modulus a fifth too high. The moduli are Voigt's averages, an upper bound. Neighbours are counted within 1.32 times the cation's usual distance to its three nearest anions, and their means are over the cations. The mean bond length averages each kind of bond's median. The formation energy is from the elements' crystals and molecules, whose runs had their own cutoff and k-meshes, with no correction. The electrons' responses are plain r²SCAN's. ε∞ is from our DFT code, by perturbation theory on a 3×3×3 mesh, with the cells as VASP had relaxed them. The ions' part of κ is VASP's, with Born charges from a finite field at one k-point. The spectrum is VASP's, of independent electrons on a 3×3×3 mesh, with the empty bands raised by HSE06's shift. Tauc's line is fitted where α is 30,000 to 200,000 per cm, and no gap is given where it ends well below the cells' lowest transitions. The index is at 633 nm, from our DFT code's ε∞, with that spectrum's dispersion.", "check_against_measurements": {"summary": "Against measurements on dense films and bulk glasses of oxides and oxynitrides, this method's mean error, and its root-mean-square error in a change, were: density 1% low and 5% (45 cases); Young's modulus 18% low and 21% (29 cases); index 1% high and 3% (34 cases); dielectric constant κ 3% low and 37% (76 cases); Tauc gap 13% low and 23% (31 cases, and 1 with no value). Over amorphous materials of all sorts, they were 1% high and 2% for 50 bond lengths, and 1% high and 13% for 53 coordination numbers. No formation energy or thermal conductivity was compared. Those cases had ε∞ from VASP's finite field at one k-point, so the index and κ with our DFT code's ε∞ haven't been compared with measurements.", "properties": {"density": {"bar": "met", "least_change_taken_as_resolved": "12%"}, "Young's modulus": {"bar": "missed, with an error in a change of 21% (23% among films), against a bar of 11% and 64% for predicting no change", "least_change_taken_as_resolved": "26%"}, "refractive index": {"bar": "missed, with an error in a change of 4.1% among films, against a bar of 3.5% and 19% for predicting no change", "least_change_taken_as_resolved": "7%"}, "dielectric constant κ": {"bar": "missed, with an error in a change of 37% (45% among films), against a bar of 15% and 90% for predicting no change", "least_change_taken_as_resolved": "57%"}, "mean bond length": {"bar": "missed, with an error in a change of 2.7% among films, against a bar of 2% and 22% for predicting no change", "least_change_taken_as_resolved": "4%"}, "mean coordination number": {"bar": "missed, with an error in a change of 13% (15% among films), against a bar of 10% and 69% for predicting no change", "least_change_taken_as_resolved": "17%"}}}, "density_g_per_cm3": {"mean": 6.387, "standard_error": 0.045, "cells": 6}, "youngs_modulus_gpa": {"mean": 100.629, "standard_error": 1.72, "cells": 5}, "refractive_index": {"mean": 2.236, "standard_error": 0.013, "cells": 4}, "static_dielectric_constant": {"mean": 15.087, "standard_error": 0.162, "cells": 4}, "mean_coordination": {"mean": 4.955, "standard_error": 0.043, "cells": 6}, "mean_bond_length_angstrom": {"mean": 2.091, "standard_error": 0.002, "cells": 6}, "formation_energy_ev_per_atom": {"mean": -1.672, "standard_error": 0.004, "cells": 6}, "reuss_lower_bound_on_youngs_modulus_gpa": 92.799, "neighbours": {"In": {"O": {"number": 5.565, "median_distance_angstrom": 2.158}}, "O": {"In": {"number": 2.293, "median_distance_angstrom": 2.158}, "Zn": {"number": 1.642, "median_distance_angstrom": 1.996}}, "Zn": {"O": {"number": 4.297, "median_distance_angstrom": 1.996}}}, "notes_on_the_results": {"remarks": ["Cell 5 gave no elastic constants. They came out unstable, which this method's noise can cause.", "HSE06's highest filled and lowest empty levels at Γ, which may be a defect's, lie 2.01, 2.02, 2.12, 1.99 eV apart in the cells. It puts the six levels on each side of the gap 1.17 eV further apart, on average, than r²SCAN does.", "No Tauc gap is given, since the fitted line ends below the cells' lowest transitions.", "The cells' own indices are 2.238, 2.272, 2.214, 2.221, and those cells' mean density is 6.371 g/cm³.", "These cells' mean spectrum absorbs at the index's wavelength (α is about 3,000 cm⁻¹), so that figure is the real part."]}, "run_times": ["melt and quench on the learned potential PET-MAD-S 1.6, 6 runs (97 to 104 atoms): 8,099 to 9,887 s each on 4 vCPUs (AMD EPYC).", "r²SCAN response to a field in our DFT code, 4 runs (97 to 104 atoms): 29 to 34 s each on one H100."]}